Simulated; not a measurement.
{"formula": "ScTaPd2Sn2", "space_group": "Pmn2_1", "property": "orbital make-up of the electronic states", "method": {"name": "r²SCAN, with Löwdin's projections of the states", "program": "our DFT code", "known_error": "In our tests on 61 crystals, our DFT code and VASP agreed within 0.05 eV on a centre and 1 point on a share nine times in ten, but another choice of orbitals often changes a share by 10 to 60% of itself, and typically moves a centre by 0.1 eV, or by 0.3 for an early metal's d and 0.7 for a metal's p."}, "notes": ["Our DFT code projects the states on free atoms' orbitals, made orthogonal by Löwdin's method, and our own script averages over energy, so counts and shares are approximate.", "A shell's centre is the mean energy of the middle 80% of its filled states, over all its element's atoms, and its marks are the means around their 10% and 90% points. Its count includes its share of the bonds, so a formally empty shell has one too.", "Energies are from the valence-band top, and states are counted down to −12 eV, or −17 for Sc 3d, Ta 5d, Sn 5s and Sn 5p. A shell may have gaps between its marks, so its centre is a mean and needn't be a level. Weight in a distant band can pull a mark far out, and the centre too.", "The shares of the highest filled and the lowest empty state are means over any states that are degenerate with them. Those within 0.3 eV can differ, since a flatter band nearby can outweigh that state.", "The rest of the states lies in shells that aren't named, such as most elements' outer s, or in no orbital, as between the atoms. Most metals' empty p shells aren't projected on, so their neighbours' counts and shares take in part of that weight.", "The d shell of Sc is wide enough to take in part of the neighbours' states, so its weight in the filled states can be too high.", "These states are calculated without spin–orbit coupling, which would split Sn 5p and Ta 5d.", "The remaining notes are on the crystal's structure and ground state.", "In an intermetallic compound, boride, carbide or silicide of a transition metal, the gap in r²SCAN can be too wide as well as too narrow."], "structure": {"cell": {"a": 4.423, "b": 8.884, "c": 6.28}, "sites": [["Sc", "2a", 0, 0.1214, 0], ["Ta", "2a", 0, 0.6263, 0.007], ["Pd", "2a", 0, 0.3852, 0.2633], ["Pd", "2a", 0, 0.8645, 0.2451], ["Sn", "2a", 0, 0.1256, 0.4949], ["Sn", "2a", 0, 0.6267, 0.5126]], "relaxed_in": "r²SCAN", "starting_structure": "a calculated one from the Open Quantum Materials Database"}, "values": {"filled_shells": {"Sc 3d": {"electrons_per_atom": 1.8, "centre_eV": -1.9, "lower_mark_eV": -5.5, "upper_mark_eV": -0.4}, "Ta 5d": {"electrons_per_atom": 3.8, "centre_eV": -2.4, "lower_mark_eV": -5.6, "upper_mark_eV": -0.6}, "Pd 4d": {"electrons_per_atom": 9.2, "centre_eV": -4.17, "lower_mark_eV": -5.2, "upper_mark_eV": -2.9}, "Sn 5s": {"electrons_per_atom": 1.4, "centre_eV": -7.74, "lower_mark_eV": -9.0, "upper_mark_eV": -3.0}, "Sn 5p": {"electrons_per_atom": 3.1, "centre_eV": -2.7, "lower_mark_eV": -5.3, "upper_mark_eV": -0.8}}, "shares_within_0.3_eV_of_the_valence_band_top_percent": {"Ta 5d": 38, "Sc 3d": 31, "Sn 5p": 18, "Pd 4d": 6, "Sn 5s": 1, "the rest": 6}, "shares_within_0.3_eV_of_the_conduction_band_bottom_percent": {"Ta 5d": 44, "Pd 4d": 19, "Sn 5p": 17, "Sc 3d": 16, "the rest": 4}, "shares_of_the_highest_filled_state_percent": {"Sc 3d": 36, "Ta 5d": 30, "Sn 5p": 21, "Pd 4d": 9, "the rest": 4}, "shares_of_the_lowest_empty_state_percent": {"Ta 5d": 40, "Pd 4d": 21, "Sc 3d": 19, "Sn 5p": 18, "the rest": 3}}, "ground_state": {"method": "r²SCAN", "program": "our DFT code", "energy_above_hull_meV_per_atom": 9, "magnetic_order": "none"}, "run_times": {"this_property": ["Our DFT code, r²SCAN single point with density of states (12 atoms, 140 k-points, 819-point k-mesh for the density of states): 64 s on 16 vCPUs (AMD EPYC)."]}}